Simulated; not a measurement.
{"formula": "AgCuZnSiTe4", "space_group": "I-4", "property": "doping limits", "method": {"name": "r²SCAN+rVV10 supercells of the charged native defects, at one k-point, corrected for their size, and set against HSE06's band edges", "program": "VASP 6.6.1, with our DFT code for the band edges and the permittivity, and pydefect 0.10.1 for the correction", "known_error": "Where two crystals' limits differed by 0.75 eV or more, the one with the lower value had reached the higher measured carrier density in 26 of 26 p-type pairs, mostly against three oxides, and 36 of 47 n-type ones, and in wide gaps the limits can be too hopeful by 0.7 eV or more."}, "notes": ["A limit is the Fermi level at which the first of these native defects costs nothing, and says nothing of whether a dopant dissolves or is shallow.", "The remaining notes are on the crystal's structure and ground state.", "The ground state's two gaps alone don't show whether spin–orbit coupling has inverted the bands.", "r²SCAN+rVV10 puts Cu's and Ag's filled d levels too high, so such a compound's gap is typically 0.6 to 1.1 eV too narrow, and can close.", "With spin–orbit coupling a gap in r²SCAN+rVV10 is usually too narrow, unless the bands are inverted, so it needn't be nearer the real one than the gap without."], "caution": "Some of these results are doubtful; see the notes after them.", "structure": {"cell": {"a": 6.038, "c": 12.176}, "sites": [["Ag", "2a", 0, 0, 0], ["Cu", "2b", 0, 0, 0.5], ["Zn", "2c", 0, 0.5, 0.25], ["Si", "2d", 0, 0.5, 0.75], ["Te", "8g", 0.228, 0.2461, 0.6266]], "relaxed_in": "r²SCAN+rVV10", "starting_structure": "a calculated one from the Open Quantum Materials Database"}, "values": {"host_band_gap_eV": 0.98, "p_type_limit_above_valence_band_eV": -0.08, "n_type_limit_below_conduction_band_eV": 0.75, "growth_for_these_limits": "the only one that competing phases leave", "are_only_lower_bounds": true}, "ground_state": {"method": "r²SCAN+rVV10", "program": "our DFT code", "energy_above_hull_meV_per_atom": 28, "magnetic_order": "none"}, "notes_on_the_results": {"notes": ["The limits are from vacancies of Ag, Cu, Zn, Si and Te; the vacancy of a whole SiTe₄ ion; interstitial Ag, Cu, Zn, Si and Te; the antisites Te on Ag, Te on Cu, Te on Zn, Te on Si, Ag on Te, Cu on Te, Zn on Te, Zn on Ag, Zn on Cu, Si on Ag, Si on Cu, Si on Zn, Ag on Zn, Cu on Zn, Cu on Si, Zn on Si and Si on Te. Net charges are in brackets, with any spin. With its electrons paired, each is taken at its usual charges, or, if it has none, at growing charges of both signs, up to one that is too great for it, and beyond 4 only as far as its ions' full charges lead. Unpaired electrons are tried where one of those states has a level for them. A listed state needn't be the defect's stable one anywhere in the gap, and at a high charge may include carriers that the host traps beside it. No molecular ion was calculated as an interstitial. The supercell has 48 atoms, and its images lie 11.3 Å apart. There, at one mean-value k-point, away from Γ, VASP relaxed 89 defect structures with PBEsol, and then, with r²SCAN+rVV10, each defect's best at each charge that it held. A relaxation stops, often at its first step in the second functional, once it is predicted to gain under 4 meV more in the first or 8 meV in the second, and that gain is counted. One that runs out of steps may have up to 50 meV left. The size correction (after Kumagai and Oba) uses a static permittivity of 11.1 to 11.9 by axis, from our DFT code's perturbation theory with r²SCAN. That functional gives this crystal a direct gap of only 0.48 eV, so the permittivity is a rough one, from a coarse k-mesh that avoids the points of high symmetry.", "Aligned by the mean electrostatic potential, HSE06's valence-band top lies 0.36 eV below r²SCAN+rVV10's, and its conduction-band bottom 0.16 eV above r²SCAN+rVV10's, whose gap is 0.46 eV with the supercell's settings. These values leave out spin–orbit coupling, which narrows the ground state's gap by 0.17 eV. The chemical potentials are bounded by the crystal's competing phases, calculated in our DFT code with r²SCAN+rVV10 at 0 K. Any lower form of its own formula is ignored. These energies put the crystal 28 meV per atom above its competing phases of other formulas, which is within the functional's error, so it is taken as level with them, which narrows the chemical potentials' range or fixes them.", "p-type limit: −0.08 eV, counted from the valence-band top into the gap, and so inside the band. Only with the Fermi level there would Zn on Ag (+) cost nothing. By HSE06's edges that is too near the edge to tell whether p-type doping is hindered. This is with chemical potentials, counted from the elements at 0 K, of −0.12 eV for Ag, −0.22 eV for Cu, −1.06 eV for Zn, −0.23 eV for Si and −0.01 eV for Te, in equilibrium with solid Si₂Te₃ from our own calculations, solid SiTe₂ (structure by analogy), solid ZnTe from the Materials Project, solid Ag₈SiTe₆ from Alexandria and solid Cu₃SiTe₄ from Alexandria. The limit depends on how stable solid Si₂Te₃, solid SiTe₂ and solid Ag₈SiTe₆ really are, for which only a predicted structure was used.", "In that growth, with the Fermi level at the valence-band top, the formation energies, in the order in which the donors would pin it, are 0.08 eV for Zn on Ag (+), 0.12 eV for Zn on Cu (+), 1.02 eV for Si on Zn (2+), 1.72 eV for Si on Cu (3+), 1.81 eV for Si on Ag (3+), 0.72 eV for interstitial Ag (+), 1.44 eV for Te on Zn (2+), 2.43 eV for Te on Ag (3+), 2.53 eV for Te on Cu (3+), 1.80 eV for Si on Cu (2+, spin 1/2), 1.83 eV for Si on Ag (2+, spin 1/2), 1.84 eV for interstitial Zn (2+), 0.96 eV for interstitial Cu (+), 2.10 eV for interstitial Si (2+), 1.10 eV for Te on Zn (+, spin 1/2), 1.11 eV for Si on Zn (+, spin 1/2), 2.25 eV for Te on Cu (2+, spin 1/2), 1.65 eV for Te on Ag (+), 3.31 eV for the Te vacancy (2+), 1.66 eV for Te on Cu (+), 3.88 eV for Zn on Te (2+), 2.05 eV for Ag on Te (+), 2.11 eV for interstitial Zn (+, spin 1/2), 2.31 eV for interstitial Si (+, spin 1/2), 2.34 eV for Cu on Te (+), 2.77 eV for the Te vacancy (+, spin 1/2) and 3.40 eV for Zn on Te (+, spin 1/2). Where a defect costs more at a greater charge, by these energies it never takes that charge with the Fermi level in the gap. For the SiTe₄ vacancy (4+) there is only a rough estimate from PBEsol, by which it would pin the Fermi level later. Zn on Ag (+) has 4 Te at 2.66 Å, where Ag had 4 Te at 2.72 Å.", "n-type limit: 0.75 eV, counted from the conduction-band bottom into the gap. With the Fermi level there, Ag on Zn (−) costs nothing. This is in the same growth. The limit depends on how stable solid Si₂Te₃, solid SiTe₂ and solid Ag₈SiTe₆ really are, for which only a predicted structure was used.", "In that growth, with the Fermi level at the conduction-band bottom, the formation energies, in the order in which the acceptors would pin it, are −0.75 eV for Ag on Zn (−), −0.71 eV for the Cu vacancy (−), −0.63 eV for the Ag vacancy (−), −0.63 eV for Cu on Zn (−), −0.79 eV for the Zn vacancy (2−), −0.47 eV for Zn on Si (2−), −0.04 eV for Cu on Si (2−, spin 1/2), 0.04 eV for the Zn vacancy (−, spin 1/2), 0.12 eV for Cu on Si (3−), 0.77 eV for the Si vacancy (3−, spin 1/2), 0.29 eV for Zn on Si (−, spin 1/2), 1.18 eV for the Si vacancy (4−), 1.76 eV for Si on Te (2−), 3.02 eV for Cu on Te (3−), 3.11 eV for Ag on Te (3−), 2.60 eV for Ag on Te (2−, spin 1/2), 2.61 eV for Cu on Te (2−, spin 1/2), 2.75 eV for interstitial Te (2−), 3.13 eV for the Te vacancy (2−), 3.16 eV for Zn on Te (2−), 1.68 eV for Si on Te (−, spin 1/2), 2.16 eV for Ag on Te (−), 2.27 eV for Cu on Te (−), 2.59 eV for interstitial Te (−, spin 1/2) and 2.95 eV for Zn on Te (−, spin 1/2). Where a defect costs more at a greater charge, by these energies it never takes that charge with the Fermi level in the gap. For a lower form of interstitial Te (2−) there is only a rough estimate from PBEsol, by which it would pin the Fermi level later. Ag on Zn (−) has 4 Te at 2.75 Å, where Zn had 4 Te at 2.68 Å.", "Interstitial Si (4+), interstitial Si (3+), Te on Ag (2+), Te on Zn (4+), Te on Zn (3+), Te on Si (2+), Te on Si (+), Ag on Te (3+), Ag on Te (2+), Cu on Te (3+), Cu on Te (2+), Zn on Te (4+) and Zn on Te (3+) are left out, since each doesn't hold that charge here, and takes electrons from the valence band or from distant atoms. The Te vacancy (−), Zn on Te (4−) and Zn on Te (3−) are left out, since each doesn't hold that charge here, and gives electrons to the conduction band or to distant atoms. Whether a defect holds a charge was tested only in PBEsol or r²SCAN, so a state that is left out might be held with the Fermi level between r²SCAN's band edge and HSE06's. The p-type limit lies beyond r²SCAN's own band edge, so such a state could pin the Fermi level sooner. Ag on Cu and Cu on Ag weren't calculated, being neutral at the ions' usual charges. But such an added ion may take another charge, so a limit may be too hopeful. A hole or an electron in a wide orbital that is made of a band's own states is taken to move with that band's edge from r²SCAN to HSE06. The formation energies above include that change, which is 0.72 eV for the Te vacancy (2+), 0.36 eV for the Te vacancy (+, spin 1/2), 0.36 eV for Te on Cu (2+, spin 1/2), 0.72 eV for Zn on Te (2+), 0.36 eV for Zn on Te (+, spin 1/2), 0.36 eV for the Zn vacancy (−, spin 1/2) and 0.36 eV for Zn on Si (−, spin 1/2)."]}, "run_times": {"this_property": ["Our DFT code, r²SCAN single point, 2 runs (8 atoms): 7 s (4×4×4 k-mesh) and 31 s (200 k-points) on 4 vCPUs (Intel Xeon).", "Our DFT code, r²SCAN single point with band energies, 3 runs (8 atoms): from 6 s (5×5×5 k-mesh, bands at 3 k-points) to 46 s (5×5×5 k-mesh, bands at 97 k-points) on 4 vCPUs, summing to 63 s.", "Our DFT code, HSE06 single point with band energies (8 atoms, 75 k-points, bands at 2 k-points): 2.1 min on 16 vCPUs (AMD EPYC).", "Our DFT code, HSE06 single point (8 atoms, 75 k-points): 58 s on 16 vCPUs (AMD EPYC).", "Our DFT code, r²SCAN DFPT permittivity and Born charges with their ground state (8 atoms, 4×4×4 k-mesh): 3.7 min on 16 vCPUs (AMD EPYC).", "Our DFT code, r²SCAN DFPT Γ-point phonons with their ground state (8 atoms, 4×4×4 k-mesh): 13 min on 16 vCPUs (AMD EPYC).", "pydefect, finite-size charge corrections, 142 runs: 1 to 3 s each on 4 vCPUs, summing to 5.0 min.", "Its runs, timed or not, include those on the perfect crystal, and any on an element, but not those behind its hull of competing phases."]}}